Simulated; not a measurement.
{"material": "amorphous SiO₂/largely crystalline HfO₂ with an oxide layer of 50% Ba and 50% Th", "family": "dipole layers between amorphous silica and largely crystalline hafnia", "design": {"dopant": "Ba", "codopant": "Th", "share": 50}, "added_cations_1e14_per_cm2": {"Ba": 3.63, "Th": 3.63}, "method": "Learned potentials made this structure. NEP89 quenched the two films, and PET-MAD relaxed them, and then, with every mass set to 25 u, melted the middle of the stack at 5000 K, held it at 3200 K for 4.5 ps, cooled it to 1400 K in 9 ps and then to 100 K, and relaxed it. r²SCAN at 500 eV (PAW, Γ point, dipole correction) then relaxed it for up to 12 steps, towards 0.12 eV/Å. Atoms tagged 0 stayed where the potentials put them, and those tagged 2 moved as one body. The undoped stacks' and crystalline oxides' values were calculated beforehand in the DFT code, with the same PAW files. A threshold shift is the vacuum step of a blank, which is the same stack with a layer of HfO₂, less this stack's.", "check_against_measurements": "This method missed its check: for six elements, differences between mean shifts were 0.32 V off, where 0.25 was allowed and predicting no change gives 0.44. That supports a large change's direction, and not its size. The other quantities are unchecked. No measured shift was compared for Ba. No measured shift was compared for Th.", "limits": "There is no silicon channel, gate metal or fixed charge, and the layer was put at the interface by hand. The potentials have no explicit long-range electrostatics. PET-MAD's energies favour large dipoles more than r²SCAN's do, so it probably exaggerates differences between layers. The slab's free faces can set its gap. The melt's height is fixed by an assumed volume for each oxide, which the added thickness mostly repeats.", "note": "This is one small glass. Its step scatters from glass to glass by 0.6 to 1.2 V, depending on the layer, so only the mean of many is a prediction. A state's shares are as the DFT code divides it among the atoms, and another division would give other shares.", "zero_of_the_shifts": "The blank only adds HfO₂ to HfO₂, which should shift nothing, yet its vacuum step lies 0.26 ± 0.05 V from that of the stack with no layer, for an unknown cause. So the zero of these shifts is unsure by about that much, and those from the blank were mostly more negative than the measured ones.", "threshold_shift_of_all_cells_V": {"mean": -1.018, "standard_error": 0.074, "cells": 128, "mean_from_the_stack_with_no_layer": -0.753}, "r2SCAN": {"vacuum_step_hafnia_less_silica_eV": -0.449, "slab_gap_eV": 4.35, "highest_filled_state_shares": {"Si": 0.01, "O": 0.86, "Hf": 0.0, "Ba": 0.04, "Th": 0.08}, "lowest_empty_state_shares": {"Si": 0.12, "O": 0.59, "Hf": 0.16, "Ba": 0.09, "Th": 0.04}, "threshold_shift_V": -1.392, "largest_force_left_eV_per_angstrom": 0.37, "dopants": {"Ba": {"effective_coordination_number": 6.28, "oxygen_bond_angstrom": 2.753, "share_of_its_oxygens_on_Si": 0.76, "share_of_its_oxygens_on_Hf": 0.32}, "Th": {"effective_coordination_number": 6.06, "oxygen_bond_angstrom": 2.359, "share_of_its_oxygens_on_Si": 0.54, "share_of_its_oxygens_on_Hf": 0.46}}, "Si_O_Si_bridges": 38, "oxygens_on_one_Si": 20, "O_O_bonds": 0}, "structure_from_the_learned_potentials": {"cell_angstrom": [10.5, 10.5, 30.0], "elements": "Si O O O O Si Si O O O Si O Si O O Si Si O Si Si O O O O O O O Si O O Si O O O O O O O Si O Si Si O O Si O Si O O O O Si O O O O Si O O O Si O O Si O O Si O O Si Si Si O O O O Hf O O Hf Hf O O O O O Hf O O O O O Hf O O O Hf O O O O O O Hf O O Hf Hf Hf O O O O O Hf O O Hf Hf Hf O O Hf O O Hf O O O O Hf Hf O O Hf O Hf O Hf Hf O Hf Hf O O Ba O Ba O O O O Ba Th Th O O Ba O O Th O O Th", "tags": "11111010010010001101010101001101001111001001101010010010000111100101101111211121121112111212112221221111212212122111111222222121212211222212222211111111111111111111", "positions_angstrom": [[7.91, 1.96, 10.136], [8.561, 0.474, 10.405], [4.436, 8.021, 12.137], [10.032, 9.695, 12.081], [8.824, 8.489, 10.145], [1.683, 9.349, 6.062], [9.158, 6.943, 9.704], [3.358, 4.165, 8.658], [4.925, 0.256, 5.82], [9.445, 0.06, 16.666], [9.61, 0.079, 6.247], [5.833, 0.377, 8.287], [4.848, 1.643, 11.043], [0.012, 7.313, 8.939], [5.95, 8.423, 5.491], [5.747, 9.278, 8.557], [0.61, 5.583, 11.599], [7.552, 6.888, 15.939], [7.364, 8.308, 6.335], [5.19, 3.229, 13.758], [2.105, 6.207, 7.906], [10.074, 6.867, 15.57], [8.967, 1.576, 6.069], [6.017, 4.536, 13.376], [4.511, 8.769, 7.611], [8.619, 9.034, 14.694], [7.072, 8.589, 7.918], [4.584, 9.181, 6.017], [0.622, 9.932, 14.749], [4.783, 0.085, 11.504], [1.116, 0.447, 8.368], [4.658, 2.495, 12.393], [8.209, 4.13, 6.759], [3.106, 8.949, 5.339], [0.217, 4.384, 12.604], [6.407, 6.497, 11.212], [6.118, 2.355, 14.839], [3.894, 3.439, 14.704], [8.014, 2.541, 6.991], [8.266, 6.064, 8.659], [6.07, 9.532, 18.157], [0.682, 6.831, 7.534], [0.907, 7.991, 6.456], [2.627, 9.792, 12.932], [9.756, 9.844, 10.531], [1.533, 2.036, 8.352], [9.603, 10.296, 15.1], [8.243, 2.182, 8.563], [1.221, 6.861, 12.318], [2.145, 10.183, 7.374], [6.48, 2.259, 6.583], [4.153, 9.569, 12.613], [10.131, 0.107, 7.804], [10.202, 5.732, 6.878], [8.472, 3.033, 11.171], [7.892, 6.78, 6.166], [8.597, 5.654, 7.109], [3.987, 2.076, 7.392], [8.492, 9.428, 5.927], [9.568, 5.989, 10.961], [4.528, 9.836, 15.536], [3.863, 6.407, 9.971], [6.289, 1.906, 10.388], [5.31, 1.259, 7.024], [0.48, 10.253, 5.368], [3.6, 1.929, 10.016], [3.064, 2.584, 8.591], [0.736, 10.389, 9.893], [5.521, 8.611, 9.98], [2.675, 5.5, 9.226], [5.056, 7.21, 10.791], [8.672, 7.409, 14.906], [7.088, 2.658, 20.361], [8.72, 4.024, 14.85], [1.687, 9.344, 22.847], [2.54, 6.232, 15.052], [8.823, 5.775, 17.168], [3.386, 5.517, 20.964], [8.686, 9.344, 22.845], [3.267, 9.449, 19.311], [1.573, 6.969, 20.481], [3.438, 9.018, 24.66], [1.746, 8.227, 18.827], [7.598, 9.611, 18.503], [1.693, 0.249, 18.939], [1.683, 1.371, 22.645], [0.087, 4.146, 19.393], [10.288, 7.999, 20.603], [1.578, 5.538, 18.968], [5.186, 4.092, 22.846], [4.738, 3.112, 19.792], [8.687, 4.096, 22.849], [5.259, 6.959, 20.522], [3.67, 3.923, 17.259], [3.436, 1.325, 24.6], [10.435, 6.577, 24.61], [3.438, 10.457, 23.129], [7.187, 4.622, 17.259], [6.937, 6.576, 24.605], [1.688, 4.096, 22.844], [3.435, 8.11, 20.776], [6.995, 0.242, 21.044], [3.418, 0.439, 20.913], [5.398, 1.364, 20.539], [10.439, 3.766, 24.659], [8.412, 6.85, 13.419], [5.186, 7.872, 24.236], [10.436, 10.459, 23.13], [6.588, 4.208, 19.19], [6.935, 3.766, 24.661], [10.344, 0.149, 20.926], [10.436, 9.02, 24.659], [8.684, 1.372, 22.649], [1.888, 3.017, 19.428], [3.337, 4.433, 19.189], [3.511, 8.611, 15.636], [10.3, 2.751, 20.834], [8.676, 1.479, 20.557], [8.663, 6.754, 20.478], [8.686, 7.872, 24.236], [8.688, 6.623, 22.651], [3.438, 6.576, 24.608], [5.186, 2.62, 24.235], [5.184, 1.371, 22.649], [10.436, 1.326, 24.602], [1.45, 1.41, 20.539], [6.935, 9.017, 24.66], [0.006, 5.486, 20.982], [5.184, 6.619, 22.652], [5.093, 5.64, 18.913], [8.686, 2.621, 24.235], [1.686, 7.873, 24.239], [7.01, 7.844, 20.571], [6.737, 5.366, 20.947], [10.437, 5.211, 23.136], [5.187, 9.342, 22.843], [3.437, 5.21, 23.134], [6.937, 1.325, 24.606], [4.706, 2.44, 16.404], [6.937, 5.208, 23.134], [1.685, 6.623, 22.654], [1.687, 2.621, 24.231], [6.938, 10.459, 23.132], [3.436, 3.767, 24.659], [5.059, 0.206, 18.857], [4.881, 6.35, 16.194], [5.822, 9.597, 16.517], [7.344, 9.014, 12.351], [1.522, 5.121, 10.302], [9.289, 1.463, 18.708], [5.095, 9.836, 13.961], [3.839, 0.726, 15.998], [1.301, 4.249, 15.238], [9.999, 9.519, 18.652], [1.661, 7.955, 14.248], [9.136, 1.185, 14.41], [5.038, 8.298, 18.662], [0.85, 1.21, 12.677], [10.073, 4.103, 17.337], [6.341, 2.303, 17.538], [8.274, 2.424, 16.331], [8.618, 4.961, 19.291], [9.127, 7.279, 18.432], [8.15, 4.706, 12.722]]}, "structure_after_r2SCAN": {"cell_angstrom": [10.5, 10.5, 30.0], "elements": "Si O O O O Si Si O O O Si O Si O O Si Si O Si Si O O O O O O O Si O O Si O O O O O O O Si O Si Si O O Si O Si O O O O Si O O O O Si O O O Si O O Si O O Si O O Si Si Si O O O O Hf O O Hf Hf O O O O O Hf O O O O O Hf O O O Hf O O O O O O Hf O O Hf Hf Hf O O O O O Hf O O Hf Hf Hf O O Hf O O Hf O O O O Hf Hf O O Hf O Hf O Hf Hf O Hf Hf O O Ba O Ba O O O O Ba Th Th O O Ba O O Th O O Th", "tags": "11111010010010001101010101001101001111001001101010010010000111100101101111211121121112111212112221221111212212122111111222222121212211222212222211111111111111111111", "positions_angstrom": [[7.884, 2.001, 10.151], [8.633, 0.562, 10.473], [4.311, 8.019, 12.082], [10.042, 9.749, 12.152], [8.848, 8.547, 10.164], [1.683, 9.349, 6.062], [9.144, 6.994, 9.691], [3.358, 4.165, 8.658], [4.925, 0.256, 5.82], [8.794, 0.296, 16.712], [9.61, 0.079, 6.247], [5.833, 0.377, 8.287], [4.767, 1.587, 11.033], [0.012, 7.313, 8.939], [5.95, 8.423, 5.491], [5.747, 9.278, 8.557], [0.546, 5.608, 11.559], [6.848, 7.091, 15.483], [7.364, 8.308, 6.335], [4.84, 3.376, 13.596], [2.105, 6.207, 7.906], [9.382, 7.112, 15.81], [8.967, 1.576, 6.069], [5.706, 4.578, 13.048], [4.511, 8.769, 7.611], [8.24, 9.291, 14.661], [7.072, 8.589, 7.918], [4.584, 9.181, 6.017], [0.214, 10.229, 14.876], [4.648, 0.032, 11.46], [1.116, 0.447, 8.368], [4.392, 2.44, 12.335], [8.209, 4.13, 6.759], [3.106, 8.949, 5.339], [0.137, 4.438, 12.585], [6.371, 6.541, 11.219], [5.614, 2.49, 14.758], [3.521, 3.787, 14.456], [8.014, 2.541, 6.991], [8.266, 6.064, 8.659], [5.216, 9.794, 18.159], [0.682, 6.831, 7.534], [0.907, 7.991, 6.456], [2.385, 9.816, 12.778], [9.8, 9.885, 10.59], [1.533, 2.036, 8.352], [9.178, 10.576, 15.166], [8.243, 2.182, 8.563], [1.099, 6.971, 12.15], [2.145, 10.183, 7.374], [6.48, 2.259, 6.583], [3.924, 9.547, 12.544], [10.131, 0.107, 7.804], [10.202, 5.732, 6.878], [8.341, 3.17, 11.12], [7.892, 6.78, 6.166], [8.597, 5.654, 7.109], [3.987, 2.076, 7.392], [8.492, 9.428, 5.927], [9.506, 5.997, 10.912], [4.009, 9.978, 15.389], [3.864, 6.407, 9.942], [6.268, 1.79, 10.471], [5.31, 1.259, 7.024], [0.48, 10.253, 5.368], [3.589, 1.881, 9.958], [3.064, 2.584, 8.591], [0.749, 10.383, 9.891], [5.525, 8.615, 9.978], [2.675, 5.5, 9.226], [5.001, 7.234, 10.788], [8.209, 7.649, 14.816], [5.978, 2.671, 20.213], [8.118, 4.345, 14.696], [0.529, 9.286, 22.587], [1.791, 6.495, 14.967], [7.834, 5.9, 16.925], [2.224, 5.452, 20.704], [7.528, 9.286, 22.585], [2.299, 9.438, 19.1], [0.555, 6.814, 20.236], [2.28, 8.959, 24.4], [0.786, 8.14, 18.586], [6.734, 10.181, 18.613], [0.662, 0.163, 18.71], [0.525, 1.313, 22.385], [-1.138, 3.963, 19.188], [9.279, 7.877, 20.332], [0.442, 5.463, 18.707], [4.028, 4.034, 22.586], [3.641, 3.191, 19.576], [7.529, 4.037, 22.589], [4.241, 6.951, 20.284], [2.598, 3.846, 16.979], [2.278, 1.266, 24.34], [9.277, 6.519, 24.35], [2.28, 10.398, 22.869], [6.15, 4.822, 16.918], [5.779, 6.517, 24.345], [0.53, 4.037, 22.584], [2.408, 8.049, 20.508], [5.765, 0.241, 20.84], [2.308, 0.379, 20.681], [4.252, 1.475, 20.358], [9.281, 3.708, 24.399], [8.411, 7.136, 13.293], [4.028, 7.813, 23.976], [9.278, 10.4, 22.87], [5.545, 4.203, 18.897], [5.777, 3.708, 24.401], [9.181, 0.054, 20.508], [9.278, 8.961, 24.399], [7.526, 1.314, 22.389], [0.782, 2.969, 19.235], [2.217, 4.407, 18.894], [2.938, 8.801, 15.479], [9.173, 2.563, 20.658], [7.466, 1.325, 20.167], [7.563, 6.715, 20.264], [7.528, 7.814, 23.976], [7.53, 6.565, 22.391], [2.28, 6.517, 24.348], [4.028, 2.562, 23.975], [4.026, 1.312, 22.389], [9.278, 1.267, 24.342], [0.33, 1.351, 20.297], [5.777, 8.959, 24.4], [-1.134, 5.365, 20.753], [4.026, 6.56, 22.392], [4.015, 5.659, 18.647], [7.528, 2.562, 23.975], [0.528, 7.814, 23.979], [5.965, 7.86, 20.433], [5.646, 5.365, 20.707], [9.279, 5.152, 22.876], [4.029, 9.284, 22.583], [2.279, 5.151, 22.874], [5.779, 1.266, 24.346], [3.94, 2.637, 16.147], [5.779, 5.149, 22.874], [0.527, 6.565, 22.394], [0.529, 2.562, 23.971], [5.78, 10.4, 22.872], [2.278, 3.708, 24.399], [4.004, 0.359, 18.645], [4.148, 6.49, 15.953], [5.191, 9.83, 16.511], [7.189, 9.283, 12.246], [1.508, 5.116, 10.292], [8.081, 2.324, 18.446], [4.787, 9.831, 13.924], [3.255, 0.91, 15.545], [0.5, 4.546, 15.278], [9.211, 9.264, 18.444], [1.098, 8.226, 14.022], [8.764, 1.452, 14.416], [4.236, 8.47, 18.559], [0.682, 1.469, 12.848], [9.079, 4.265, 17.105], [5.401, 2.524, 17.461], [7.55, 2.628, 16.192], [7.513, 5.042, 19.014], [7.831, 7.424, 18.234], [7.838, 4.97, 12.56]]}, "run_times": ["melt and quench of 2 cells with the learned potential PET-MAD, 64 runs (164 atoms): 2,105 to 6,146 s each on 4 vCPUs (AMD EPYC, Intel Xeon).", "r²SCAN relaxation, 128 runs (164 atoms): 163 to 2,644 s each on 16 vCPUs (AMD EPYC, Intel Xeon).", "HSE06 single point, 4 runs (164 atoms): 470 to 730 s each on 16 vCPUs (AMD EPYC, Intel Xeon)."]}